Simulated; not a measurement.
{"formula": "LaGe5", "space_group": "Immm", "property": "electric field gradients and quadrupole couplings", "method": {"name": "r²SCAN", "program": "dft", "known_error": "In our tests on 74 crystals, 83 quadrupole couplings of various elements lay typically 10% from the measured ones, and within 25% four times in five, though small ones can be far off."}, "notes": ["The gradients are for atoms at rest. Vzz is the tensor's principal value of largest size. A coupling is the size of eQVzz/h, for the isotope's tabulated quadrupole moment Q (Stone, IAEA, INDC(NDS)-0833, 2021). A site's number counts its element's sites in the structure's order."], "caution": "Some of these results are doubtful; see the notes after them.", "structure": {"cell": {"a": 3.981, "b": 6.33, "c": 10.085}, "sites": [["La", "2a", 0, 0, 0], ["Ge", "2d", 0.5, 0, 0.5], ["Ge", "8l", 0, 0.1979, 0.3268]], "relaxed_in": "r²SCAN", "starting_structure": "a calculated one from the Materials Project"}, "values": {"sites": {"La": {"Vzz_1e21_V_per_m2": -6.83, "asymmetry": 0.21, "Vzz_axis": "along b (towards a neighbouring Ge)", "isotope": "139La", "quadrupole_coupling_size_MHz": 34.0, "highest_NQR_line_MHz": 7.26}, "Ge1": {"Vzz_1e21_V_per_m2": -17.2, "asymmetry": 0.0, "isotope": "73Ge", "quadrupole_coupling_size_MHz": 81.5, "highest_NQR_line_MHz": 13.6}, "Ge2": {"Vzz_1e21_V_per_m2": -7.99, "asymmetry": 0.57, "isotope": "73Ge", "quadrupole_coupling_size_MHz": 37.9, "highest_NQR_line_MHz": 6.14}}}, "ground_state": {"method": "r²SCAN", "program": "dft", "energy_above_hull_meV_per_atom": 117, "magnetic_order": "none"}, "notes_on_the_results": {"notes": ["At Ge1 and Ge2, a coarser mesh of k-points may change the gradient by up to a quarter, or by 0.04 × 10²¹ V/m² where it is small."]}, "run_times": {"this_property": ["r²SCAN single point with electric field gradients, 2 runs (6 atoms): 10 s (1,536 k-points) and 13 s (3,072 k-points) on 16 vCPUs (AMD EPYC)."]}}